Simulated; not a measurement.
{"formula": "Li3SrNbN3", "space_group": "R-3", "property": "refractive index and optical absorption", "method": {"name": "r²SCAN by independent particles, moved to HSE06's gap, without excitons, local fields, phonons or spin–orbit coupling", "program": "dft", "known_error": "In our tests on 54 crystals with direct gaps over 1.2 eV, it missed the refractive index measured below the gap by 3% on average, while Abbe numbers were about a quarter too high, and absorption near the edge was often only half the measured."}, "notes": ["The onsets share the error of HSE06's gap. In our tests on 150 semiconductors to which it gave 1 to 4 eV, HSE06 missed the measured gap by 0.3 eV on average, and was up to about 1 eV too narrow in ionic ones.", "Coordinates of k are in the reciprocal axes of the conventional cell.", "The remaining notes are on the crystal's structure and ground state.", "The gap in r²SCAN is typically 20 to 30% too narrow, by our tests."], "structure": {"cell": {"a": 6.121, "c": 19.778}, "sites": [["Li", "18f", 0.0381, 0.4142, 0.3666], ["Sr", "6c", 0, 0, 0.1568], ["Nb", "6c", 0, 0, 0.4282], ["N", "18f", 0.0019, 0.6955, 0.407]], "relaxed_in": "r²SCAN", "starting_structure": "a calculated one from the Open Quantum Materials Database"}, "values": {"refractive_index_at_long_wavelengths": 2.35, "electronic_permittivity": 5.53, "refractive_index_at_589_nm": 2.5, "refractive_index_at_589_nm_by_polarisation": {"across c": 2.48, "along c": 2.54}, "birefringence_at_long_wavelengths": 0.003, "birefringence_at_589_nm": 0.054, "abbe_number": 11, "onset_of_direct_absorption_at_1_per_μm_eV": 3.26, "onset_above_band_gap_eV": 0.0, "onset_of_direct_absorption_at_10_per_μm_eV": 3.37, "direct_absorption_at_589_nm_per_μm": 0, "efficiency_of_an_ideal_solar_cell_0.5_μm_thick_by_direct_absorption_percent": 2.5}, "ground_state": {"method": "r²SCAN", "program": "dft", "energy_above_hull_meV_per_atom": 58, "magnetic_order": "none"}, "notes_on_the_results": {"notes": ["Every transition is moved up by 0.64 eV, which makes the least direct gap 3.25 eV, as in HSE06. That is also its band gap.", "The transition across r²SCAN's least direct gap, at the zone-boundary point k = (0.5, 0, 0.5), is weak: its Kane energy 2|p|²/m is 0.35 eV, as a mean over polarisations (0.01 across c and 1.1 along c). The first transition at that point whose mean Kane energy is 1 eV or more lies 1.03 eV higher.", "The polarisations' onsets lie close together: their spread, from where one reaches 1 per μm to where all do, is 0.06 eV.", "Up to 10 eV, the mean ε₂, smoothed by 0.1 eV, has peaks of 7.8 at 4.3 eV, 7.9 at 5.3 eV and 5.9 at 7.1 eV."]}, "run_times": {"this_property": ["HSE06 single point with band energies (16 atoms, 50 k-points, bands at 4 k-points): 33 s on 16 vCPUs (Intel Xeon).", "r²SCAN single point with independent-particle optics (16 atoms, 98 k-points, 114 bands, k·p interpolation between the k-points): 92 s on 4 vCPUs (Intel Xeon).", "r²SCAN single point with independent-particle optics (16 atoms, 98 k-points, 1 k-point for the optics, 46 empty bands): 21 s on 4 vCPUs (Intel Xeon).", "Together these used 16 vCPU-minutes."]}}